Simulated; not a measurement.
{"formula": "Rb2Bi2(SeO3)3F2", "space_group": "Cm", "property": "orbital make-up of the electronic states", "method": {"name": "r²SCAN, with Löwdin's projections of the states", "program": "our DFT code", "known_error": "In our tests on 61 crystals, our DFT code and VASP agreed within 0.05 eV on a centre and 1 point on a share nine times in ten, but another choice of orbitals often changes a share by 10 to 60% of itself, and typically moves a centre by 0.1 eV, or by 0.3 for an early metal's d and 0.7 for a metal's p."}, "notes": ["Our DFT code projects the states on free atoms' orbitals, made orthogonal by Löwdin's method, and our own script averages over energy, so counts and shares are approximate.", "A shell's centre is the mean energy of the middle 80% of its filled states, over all its element's atoms, and its marks are the means around their 10% and 90% points. Its count includes its share of the bonds, so a formally empty shell has one too.", "What a shell has below the lowest energy that is counted, as in the 2s bands of N, O and F, is left out, so its count can be short.", "Energies are from the valence-band top, and states are counted down to −12 eV, or −17 for Rb 4p and Bi 6s. A shell may have gaps between its marks, so its centre is a mean and needn't be a level. Weight in a distant band can pull a mark far out, and the centre too.", "The shares of the highest filled and the lowest empty state are means over any states that are degenerate with them. Those within 0.3 eV can differ, since a flatter band nearby can outweigh that state.", "The rest of the states lies in shells that aren't named, such as most elements' outer s, or in no orbital, as between the atoms. Most metals' empty p shells aren't projected on, so their neighbours' counts and shares take in part of that weight.", "These states are calculated without spin–orbit coupling, which would split Bi 6p, Rb 4p and Se 4p.", "The remaining notes are on the crystal's structure and ground state.", "With spin–orbit coupling a gap in r²SCAN is usually too narrow, so it needn't be nearer the real one than the gap without."], "structure": {"cell": {"a": 13.189, "b": 5.971, "c": 7.719, "beta": 92.91}, "sites": [["Rb", "2a", 0, 0, 0], ["Rb", "2a", 0.4246, 0, 0.3419], ["Bi", "2a", 0.1151, 0, 0.5226], ["Bi", "2a", 0.7115, 0, 0.1821], ["Se", "2a", 0.3088, 0, 0.8973], ["Se", "2a", 0.6117, 0, 0.7498], ["Se", "2a", 0.8432, 0, 0.5623], ["O", "2a", 0.1878, 0, 0.8135], ["O", "2a", 0.5843, 0, 0.9635], ["O", "2a", 0.9415, 0, 0.4246], ["O", "4b", 0.0378, 0.2849, 0.6683], ["O", "4b", 0.2723, 0.2842, 0.4775], ["O", "4b", 0.3092, 0.2237, 0.0357], ["F", "4b", 0.0973, 0.2522, 0.2669]], "relaxed_in": "r²SCAN", "starting_structure": "a measured one from the Crystallography Open Database"}, "values": {"filled_shells": {"Rb 4p": {"electrons_per_atom": 6.0, "centre_eV": -8.68, "lower_mark_eV": -8.9, "upper_mark_eV": -8.3}, "Bi 6s": {"electrons_per_atom": 1.8, "centre_eV": -8.17, "lower_mark_eV": -11.2, "upper_mark_eV": -1.2}, "Bi 6p": {"electrons_per_atom": 1.2, "centre_eV": -4.3, "lower_mark_eV": -7.0, "upper_mark_eV": -1.5}, "Se 4p": {"electrons_per_atom": 2.1, "centre_eV": -4.81, "lower_mark_eV": -6.8, "upper_mark_eV": -1.4}, "O 2p": {"electrons_per_atom": 4.9, "centre_eV": -2.64, "lower_mark_eV": -6.5, "upper_mark_eV": -0.8}, "F 2p": {"electrons_per_atom": 5.7, "centre_eV": -3.61, "lower_mark_eV": -5.4, "upper_mark_eV": -2.5}}, "shares_within_0.3_eV_of_the_valence_band_top_percent": {"O 2p": 68, "Se 4p": 9, "Bi 6s": 8, "F 2p": 4, "Bi 6p": 1, "the rest": 10}, "shares_within_0.3_eV_of_the_conduction_band_bottom_percent": {"Bi 6p": 56, "Se 4p": 15, "O 2p": 9, "F 2p": 1, "the rest": 19}, "shares_of_the_highest_filled_state_percent": {"O 2p": 64, "Se 4p": 10, "Bi 6s": 10, "F 2p": 5, "the rest": 10}, "shares_of_the_lowest_empty_state_percent": {"Bi 6p": 59, "Se 4p": 15, "O 2p": 6, "F 2p": 1, "the rest": 19}}, "ground_state": {"method": "r²SCAN", "program": "our DFT code", "energy_above_hull_meV_per_atom": 0, "magnetic_order": "none"}, "notes_on_the_results": {"notes": ["The highest energy at which Rb 4p holds most of the states is −8.43 eV, with no empty range between that and the next filled states.", "The remaining notes are on the crystal's structure and ground state.", "Without spin–orbit coupling, a wide gap in r²SCAN of an oxide of Bi is typically within about 10% of the measured edge of absorption."]}, "run_times": {"this_property": ["Our DFT code, r²SCAN single point with density of states (18 atoms, 100 k-points, 800-point k-mesh for the density of states): 73 s on 16 vCPUs (AMD EPYC)."]}}